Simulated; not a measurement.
{"formula": "NiPt3", "space_group": "Pnma", "property": "band gap", "method": {"name": "HSE06, without phonons or spin–orbit coupling", "program": "dft", "known_error": "In our tests HSE06 closed several narrow gaps, of up to 0.3 eV, and an optical one of 0.75 eV. A zero can also be false where the real crystal has a lower symmetry."}, "notes": ["The remaining notes are on the crystal's structure and ground state.", "r²SCAN can give a metal moments that are too large, or that the real one lacks, and can choose the wrong order."], "values": {"band_gap_eV": 0.0}, "structure": {"cell": {"a": 4.74, "b": 8.988, "c": 5.428}, "sites": [["Ni", "4c", 0.0926, 0.25, 0.1147], ["Pt", "4c", 0.082, 0.25, 0.6097], ["Pt", "8d", 0.2461, 0.5029, 0.8714]], "relaxed_in": "r²SCAN", "starting_structure": "a calculated one from the Alexandria database"}, "ground_state": {"method": "r²SCAN", "program": "dft", "energy_above_hull_meV_per_atom": 56, "band_gap_eV": 0.0, "band_gap_with_spin_orbit_eV": 0.0, "magnetic_order": "ferromagnetic"}, "notes_on_the_results": {"notes": ["Neither spin has a gap at the Fermi level in HSE06.", "The remaining notes are on the crystal's structure and ground state.", "Another structure of this formula, one built by analogy with a form of CoPt₃, in space group R-3m, lies 53 meV per atom below the crystal."]}, "run_times": {"this_property": ["HSE06 single point with band energies (16 atoms, 64 k-points, bands at 11 k-points, spin-polarised): 3.6 min on 16 vCPUs (AMD EPYC).", "HSE06 single point (16 atoms, 64 k-points, spin-polarised): 2.6 min on 16 vCPUs (AMD EPYC).", "Together these used 1.7 vCPU-hours."]}}